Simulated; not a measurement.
{"step": "CH3NC(CH3)NC* → CH2NC(CH3)NC* + H*", "face": "Ru(10-15)", "about": "Part of a network of reactions for the thermal atomic layer deposition of Ru on itself. The slab was cut from the crystal at rev-vdW-DF2's lattice (a = 2.711, c = 4.276 Å), and is 7.2 Å thick, with its lowest 50% of atoms held. It has narrow (0001) terraces, between steps of both close-packed sorts. In rev-vdW-DF2's tests of this slab with Cl, CO and an adatom, a finer k-mesh than the energies' moved an energy of adsorption by up to 0.01 eV (0.6%), a wider cell (where the site was the same) by 0.01 eV (0.6%), and more held layers by 0.13 eV (7.0%), where the percentages are of those energies' mean size.", "method": "Plane-wave PAW DFT in our DFT code. rev-vdW-DF2 made the structures and vibrations, from starts that learned potentials proposed, and r²SCAN+rVV10, optB88-vdW and RPBE are single points on those structures. optB88-vdW is close kin to rev-vdW-DF2, so their agreement shows little, and RPBE has no dispersion, so it binds large fragments too weakly. A star marks what is adsorbed. Each fragment is alone in its cell on a clean face, where a film that grows is crowded and rough. Energies are electronic, with no zero-point energy unless they say so. The slab is Ru80, with its lowest 40 atoms held, in a cell of 1.35 nm² by 25 Å, with a dipole correction. Its k-mesh is 2×2 shifted for structures and 3×3 for energies, which are extrapolated from a Gaussian smearing of 0.2 eV. Each energy had a search for lower electronic states. rev-vdW-DF2's also tested for a magnet, and the other methods have spin only where it found one. Wavenumbers are with the slab held still, so by the reduced mass the stretch of a bond to one of its atoms is too low, by up to about half where that atom is much the lighter. Reactants and products are each at their lowest found, and apart, from runs that aren't among those timed here. Atoms count as bonded within 1.22 times the sum of their covalent radii plus 0.1 Å, and hollows of different stacking aren't told apart.", "search": "The learned potential PET-MAD began 18 scans and 40 guesses with the bonds half made, and refined the lowest, which it also tried at 24 other places. Another learned potential climbed from 32 copies of the lowest tops. DFT tried 2 of the lowest paths, and a lower one may exist. Moves between sites and conformers are taken to be faster than the step. One calculator jumped between all these structures, which is the likely cause of any warning on its trajectory's energy.", "known_errors": ["Against 15 barriers of small molecules on Ru, Rh, Ir and NiAl, derived from measurements (three are those of functionals that match molecular beams, one of them RPBE), the mean absolute error was 0.41 eV (46% of the mean size) in rev-vdW-DF2, 0.50 (55%) in r²SCAN+rVV10, 0.35 (39%) in optB88-vdW and 0.16 (18%) in RPBE. On average rev-vdW-DF2 put the 7 from the gas 0.56 eV (77%) too low, the 5 splittings on the surface 0.29 eV (31%) too low and the 3 recombinations 0.28 eV (22%) too high. In rev-vdW-DF2, 29 differences between them of over 0.2 eV (0.87 on average) were 58% off, and 86% had the right sign. So rev-vdW-DF2 missed our pass mark (0.2 eV and 25%, with differences under 50% off and 85% right in sign). RPBE met it. Trends between faces are barely tested. No measured case had a halogen, a precursor or a large ligand, or was on Mo or a silicide.", "A random 162 steps were searched again on PET-MAD alone, about three times as hard and from another seed. In rev-vdW-DF2 its top was over 0.1 eV lower (about 14% of a typical barrier) in 24, and that much higher in 11. Only 10 of the lower ones were converged saddles that lead to the products, and those were at most 0.5 eV lower.", "As a test of the program alone, VASP made r²SCAN+rVV10 single points on the same structures for 1099 steps of smaller fragments without spin. Its barriers differed from our DFT code's by a mean 0.004 eV (0.6% of their mean size), and by at most 0.03."], "outcome": "The top is a saddle that was converged on DFT's forces, with a negative curvature along its mode. DFT relaxations from its two sides gave the structures before and after it. Those could stop at 0.05 eV/Å, so either may be a shelf and no true minimum.", "top_above_the_reactants_eV": {"rev-vdW-DF2": 0.4, "r²SCAN+rVV10": 0.36, "optB88-vdW": 0.51, "RPBE": 0.71, "range": "0.35 eV, 71% of their mean size (0.15 eV without RPBE)"}, "reaction_energy_eV": {"rev-vdW-DF2": -0.4, "r²SCAN+rVV10": -0.49, "optB88-vdW": -0.33, "RPBE": -0.14, "range": "0.35 eV, 103% of their mean size (0.16 eV without RPBE)", "signs": "agree"}, "rates": {"about": "By transition-state theory, at kT/h over the highest in free energy of the top and the two sides, with no tunnelling, diffusion or count of equivalent paths. Where two fragments meet, a constant is per site, and is to be multiplied by both coverages. The adsorbate's atoms vibrate harmonically on a rigid slab, with imaginary modes and those under 50 cm⁻¹ raised to that, which understates the entropy of what is loosely bound.", "°C": [200, 300, 400], "forward": {"rev-vdW-DF2_zero_point_change_to_the_top_eV": -0.18, "rev-vdW-DF2_prefactor_over_the_top_at_300_°C_per_s": "1.1e+12", "log10_rate_constant_per_s": {"rev-vdW-DF2": [9.6, 10.1, 10.4], "r²SCAN+rVV10": [10.0, 10.4, 10.7], "optB88-vdW": [8.4, 9.1, 9.5], "RPBE": [6.3, 7.3, 8.1], "range": [3.7, 3.1, 2.6], "range_without_RPBE": [1.6, 1.3, 1.2]}}, "backward": {"rev-vdW-DF2_zero_point_change_to_the_top_eV": -0.01, "rev-vdW-DF2_prefactor_over_the_top_at_300_°C_per_s": "4.7e+12", "log10_rate_constant_per_s": {"rev-vdW-DF2": [4.2, 5.7, 6.7], "r²SCAN+rVV10": [3.6, 5.2, 6.4], "optB88-vdW": [3.7, 5.3, 6.4], "RPBE": [3.7, 5.2, 6.4], "range": [0.6, 0.5, 0.3], "range_without_RPBE": [0.6, 0.5, 0.3]}}}, "in_rev-vdW-DF2": {"apart": {"CH3NC(CH3)NC*": "C to 4 Ru; N to 1 Ru (×2)", "CH2NC(CH3)NC*": "C to 4 Ru; N to 1 Ru (×2); C to 1 Ru", "H*": "H to 2 Ru"}, "along_the_path": {"before": {"eV_against_the_top_on_the_structures_mesh": -0.4, "parting_C9–H12_Å": 1.1, "bonded": "C to 4 Ru; N to 1 Ru (×2)"}, "top": {"eV_against_the_top_on_the_structures_mesh": 0.0, "parting_C9–H12_Å": 1.48, "bonded": "C to 4 Ru; N to 1 Ru (×2); C to 1 Ru; H to 1 Ru"}, "after": {"eV_against_the_top_on_the_structures_mesh": -0.79, "parting_C9–H12_Å": 2.41, "bonded": "C to 4 Ru; N to 1 Ru (×2); C to 1 Ru; H to 2 Ru"}}, "at_the_top": {"bonds_to_the_slab_Å": {"C1–Ru(s)": [2.08, 2.15, 2.18, 2.18], "N2–Ru(s)": [2.3], "N8–Ru(s)": [2.06], "C9–Ru(s)": [2.29], "H12–Ru(s)": [1.76]}, "own_bonds_Å": {"C1–N2": 1.4, "N2–C3": 1.34, "C3–C4": 1.5, "C3–N8": 1.36, "N8–C9": 1.41}, "bader_charge_e": -0.95, "bader_charges_e": {"C1": -0.14, "N2": -1.09, "C3": 0.94, "C4": 0.02, "N8": -1.07, "C9": 0.25}, "work_function_eV": {"clean": 4.87, "with_it": 4.37}, "d_band_centre_of_the_bonded_atoms_when_clean_eV": -1.43, "largest_move_of_a_slab_atom_Å": 0.15, "wavenumbers_cm-1": "904i 98 142 158 186 225 275 292 316 389 420 450 548 575 657 691 751 844 960 1002 1039 1082 1133 1159 1300 1345 1368 1388 1418 1432 1538 2854 2918 2982 2995 3043", "structure_Å": "C1 0.00 0.00 0.01; N2 -0.98 -0.47 0.89; C3 -0.61 -1.51 1.65; C4 -1.58 -2.12 2.61; H5 -1.11 -2.24 3.60; H6 -1.92 -3.11 2.27; H7 -2.45 -1.47 2.70; N8 0.66 -1.97 1.50; C9 0.96 -3.33 1.74; H10 1.96 -3.49 2.19; H11 0.21 -3.91 2.29; H12 0.59 -4.07 0.52; Ru(s) -0.63 1.28 -1.50; Ru(s) -0.33 -1.45 -1.58; Ru(s) 1.57 1.51 -0.13; Ru(s) 1.78 -1.22 -0.06; Ru(s) -2.70 -0.34 -0.64; Ru(s) 2.23 -3.85 -0.09"}}, "run_times": ["a search for a fragment's poses with the learned potential PET-MAD (92 atoms): 1,124 s on 16 vCPUs (AMD EPYC).", "a search for a step's saddles with the learned potential PET-MAD (92 atoms): 1,583 s on 16 vCPUs (Intel Xeon).", "rev-vdW-DF2 search for a saddle and its ends in our DFT code, with the learned potential PET-MAD choosing the steps (92 atoms): 1,371 s on 16 vCPUs (AMD EPYC).", "rev-vdW-DF2 relaxation of a slab in our DFT code (80 atoms): 45 s on 16 vCPUs (AMD EPYC).", "rev-vdW-DF2 single point on a slab in our DFT code, with a search for lower electronic states, 3 runs (80 to 92 atoms): 31 to 606 s each on 16 vCPUs (AMD EPYC).", "r²SCAN+rVV10 single point on a slab in our DFT code, with a search for lower electronic states, 2 runs (80 to 92 atoms): 170 to 580 s each on 16 vCPUs (AMD EPYC, Intel Xeon).", "optB88-vdW single point on a slab in our DFT code, with a search for lower electronic states, 2 runs (80 to 92 atoms): 45 to 88 s each on 16 vCPUs (AMD EPYC).", "RPBE single point on a slab in our DFT code, with a search for lower electronic states, 2 runs (80 to 92 atoms): 39 to 101 s each on 16 vCPUs (AMD EPYC, Intel Xeon).", "searches for saddles and their ends with a learned potential, and not DFT (92 atoms): 30 s on one shared H100.", "rev-vdW-DF2 force constants of an adsorbate by finite differences in our DFT code, 2 runs (92 atoms): 775 to 817 s each on 16 vCPUs (AMD EPYC)."]}